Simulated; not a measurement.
{"formula": "BaAg3Ge", "space_group": "I4mm", "property": "electric field gradients and quadrupole couplings", "method": {"name": "r²SCAN", "program": "dft", "known_error": "In our tests on 74 crystals, 83 quadrupole couplings of various elements lay typically 10% from the measured ones, and within 25% four times in five, though small ones can be far off."}, "notes": ["The gradients are for atoms at rest. Vzz is the tensor's principal value of largest size. A coupling is the size of eQVzz/h, for the isotope's tabulated quadrupole moment Q (Stone, IAEA, INDC(NDS)-0833, 2021). A site's number counts its element's sites in the structure's order."], "caution": "Some of these results are doubtful; see the notes after them.", "structure": {"cell": {"a": 4.834, "c": 10.232}, "sites": [["Ba", "2a", 0, 0, 0], ["Ag", "2a", 0, 0, 0.3855], ["Ag", "4b", 0, 0.5, 0.2401], ["Ge", "2a", 0, 0, 0.6434]], "relaxed_in": "r²SCAN", "starting_structure": "a guess, made by putting other elements into another crystal's structure, and relaxing or resizing it with learned potentials"}, "values": {"sites": {"Ba": {"Vzz_1e21_V_per_m2": -4.49, "asymmetry": 0.0, "Vzz_axis": "along c (towards a neighbouring Ge)", "isotope": "137Ba", "quadrupole_coupling_size_MHz": 25.6, "highest_NQR_line_MHz": 12.8}, "Ag1": {"Vzz_1e21_V_per_m2": -8.52, "asymmetry": 0.0}, "Ag2": {"Vzz_1e21_V_per_m2": -10.8, "asymmetry": 0.95}, "Ge": {"Vzz_1e21_V_per_m2": 4.41, "asymmetry": 0.0, "isotope": "73Ge", "quadrupole_coupling_size_MHz": 20.9, "highest_NQR_line_MHz": 3.48}}}, "ground_state": {"method": "r²SCAN", "program": "dft", "energy_above_hull_meV_per_atom": 60, "magnetic_order": "none"}, "notes_on_the_results": {"notes": ["At Ag1, Ag2 and Ge, a coarser mesh of k-points may change the gradient by up to a quarter, or by 0.04 × 10²¹ V/m² where it is small.", "Where the asymmetry is near 1, Vzz's sign and axis say little."]}, "run_times": {"this_property": ["r²SCAN single point with electric field gradients, 2 runs (5 atoms): 26 s (1,600 k-points) and 51 s (3,456 k-points) on 4 vCPUs (AMD EPYC)."]}}